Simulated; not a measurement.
{"formula": "Ac2RuO6H", "space_group": "P2_1/c", "property": "relaxed structure and formation energy", "method": {"name": "r²SCAN", "program": "dft", "known_error": "On oxides and halides in our tests, it missed measured formation enthalpies by 0.07 eV per atom and volumes by 1% on average."}, "notes": ["A learned potential took the relaxation's first steps, and DFT finished it. No distortion of lower symmetry was looked for, except any that an order of spins or orbitals brings, so the crystal may be unstable against one.", "The values with spin–orbit coupling rest on a further run, with no atom moved and the spins started along c. All the others leave it out.", "The hull is built from a list of measured and predicted phases of these elements, in the same method. Most of those were relaxed by a learned potential and then loosely by DFT, which in a few left the potential's cell as it was.", "In our tests the cohesive energies of 22 transition metals missed by 0.4 eV per atom on average, and a compound carries its elements' errors in proportion.", "A label such as O1 counts that element's sites, in the structure's order.", "The formation energy is relative to fcc Ac, hcp Ru, O₂ molecules and H₂ molecules.", "Our list of phases has no other structure of this formula, so none was compared.", "Actinium has no stable isotope, so this crystal is radioactive.", "Its gap is called direct or indirect in the zone of the magnetic cell, which is twice as large as the crystal's primitive cell and folds its bands.", "The magnetic orders were compared without spin–orbit coupling, which is strong on Ru, and can change which is lowest.", "r²SCAN can choose the wrong magnetic order, or give one to a crystal that really has none."], "caution": "Some of these results are doubtful; see the notes after them.", "structure": {"cell": {"a": 4.946, "b": 8.796, "c": 7.274, "beta": 116.1}, "sites": [["Ac", "4e", 0.4171, 0.1912, 0.6142], ["Ru", "2a", 0, 0, 0], ["O", "4e", 0.1537, 0.7087, 0.533], ["O", "4e", 0.2758, 0.0672, 0.8867], ["O", "4e", 0.3071, 0.0594, 0.2739], ["H", "2b", 0.5, 0, 0]], "relaxed_in": "r²SCAN", "before_relaxation": {"source": "a calculated one from the Alexandria database", "space_group": "P2_1/c", "cell": {"a": 5.036, "b": 8.826, "c": 7.336, "beta": 116.97}, "sites": [["Ac", "4e", 0.4074, 0.1888, 0.6162], ["Ru", "2a", 0, 0, 0], ["O", "4e", 0.1542, 0.7105, 0.536], ["O", "4e", 0.2767, 0.0696, 0.8887], ["O", "4e", 0.3107, 0.0604, 0.2777], ["H", "2b", 0.5, 0, 0]]}}, "values": {"formation_energy_eV_per_atom": -2.428, "energy_above_hull_meV_per_atom": 39, "cohesive_energy_eV_per_atom": 5.7, "band_gap_eV": 1.33, "gap_is_direct": false, "least_direct_gap_eV": 1.37, "density_g_per_cm3": 7.62, "volume_Å3_per_atom": 14.21, "magnetic_order": "antiferromagnetic", "kind_of_order_is_decided_in_this_method": true, "net_moment_μB_per_formula_unit": 0.0, "formation_energy_with_spin_orbit_eV_per_atom": -2.426, "band_gap_with_spin_orbit_eV": 1.28, "dimensions_of_bonding": 3, "is_polar": false, "nearest_neighbours_Å": {"O–H": 1.21, "Ru–O": 1.96, "Ac–O": 2.51}, "neighbours": {"Ac": "8 O at 2.51 to 2.90 Å [1 more O at 3.64 Å]", "Ru": "6 O (2 at 1.96 and 4 at 1.97 Å) [RuO₆ octahedron]", "O1": "1 Ru at 1.96 Å and 3 Ac (1 at 2.51, 1 at 2.69 and 1 at 2.90 Å)", "O2": "1 H at 1.21 Å, 1 Ru at 1.97 Å and 2 Ac at 2.59 and 2.61 Å", "O3": "1 Ru at 1.97 Å and 3 Ac (1 at 2.53, 1 at 2.57 and 1 at 2.65 Å)", "H": "2 O at 1.21 Å (180° apart)"}, "shortest_distances_of_other_pairs_Å": {"Ac–Ru": 3.29, "Ac–Ac": 3.78}, "lowest_mixture_of_other_formulas": [{"formula": "Ac3RuO7", "space_group": "Cmcm", "share_of_atoms": 0.31, "formation_energy_eV_per_atom": -2.918, "structure_is_by_analogy": true}, {"formula": "Ac3Ru2O10", "space_group": "C2/m", "share_of_atoms": 0.308, "formation_energy_eV_per_atom": -2.457, "structure_is_by_analogy": true}, {"formula": "Ac(OH)3", "space_group": "P6_3/m", "share_of_atoms": 0.233, "formation_energy_eV_per_atom": -2.093, "structure_is_by_analogy": true}, {"formula": "Ac4Ru6O19", "space_group": "I23", "share_of_atoms": 0.149, "formation_energy_eV_per_atom": -2.134, "structure_is_by_analogy": true}], "energy_above_that_mixture_meV_per_atom": 39}, "notes_on_the_results": {"notes": ["Through its 8 O, Ac shares faces with 2 Ac and 1 Ru, edges with 1 Ac and 1 Ru, and corners with 6 Ac and 3 Ru. Through its 6 O, Ru shares faces with 2 Ac, edges with 2 Ac, and corners with 6 Ac.", "Without a U, the gap in r²SCAN of a compound with moments on an open d shell can be several times too narrow."]}, "run_times": {"relaxation_and_ground_state": ["The learned potential PET-MAD, first guess at the structure, which DFT may not use (20 atoms): 14 s on 4 vCPUs (AMD EPYC).", "r²SCAN single point, 3 runs (20 atoms, 40 k-points): from 27 s (light settings) to 1.7 min (spin-polarised) on 4 vCPUs (Intel Xeon), summing to 3.1 min.", "r²SCAN single point, 13 runs (spin-polarised): from 20 s (20 atoms, 48 k-points, light settings) to 94 s (40 atoms, 20 k-points, light settings) on 16 vCPUs (Intel Xeon), summing to 9.5 min.", "r²SCAN relaxation (20 atoms, 72 k-points, spin-polarised, 10 steps): 3.5 min on 16 vCPUs (Intel Xeon).", "r²SCAN single point with band energies, 3 runs (40 atoms, spin-polarised): from 51 s (12 k-points, bands at 13 k-points) to 2.9 min (72 k-points, bands at 43 k-points) on 16 vCPUs (Intel Xeon), summing to 5.4 min.", "r²SCAN+SOC single point with band energies (40 atoms, 12 k-points, bands at 13 k-points): 12 min on 16 vCPUs (Intel Xeon).", "Together these used 8.4 vCPU-hours."]}}